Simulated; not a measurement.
{"formula": "CaPd5Ga7", "space_group": "Imm2", "property": "relaxed structure and formation energy", "method": {"name": "r²SCAN", "program": "dft", "known_error": "On alloys and other crystals with few anions or none in our tests, it missed measured formation enthalpies by 0.05 eV per atom and volumes by 1.5% on average. Its competing phases and elements may have used any of our builds. Put on one zero, their energies agreed within 0.13 meV per atom in nine of ten, but about one magnetic run in fifty ended in another state."}, "notes": ["A learned potential took the relaxation's first steps, and DFT finished it. No distortion of lower symmetry was looked for, except any that an order of spins or orbitals brings, so the crystal may be unstable against one.", "The hull is built from a list of measured and predicted phases of these elements, in the same method. Most of those were relaxed by a learned potential and then loosely by DFT, which in a few left the potential's cell as it was.", "In our tests the cohesive energies of 22 transition metals missed by 0.4 eV per atom on average, and a compound carries its elements' errors in proportion.", "The states at the Fermi level are averaged over about 0.1 eV.", "A label such as Pd1 counts that element's sites, in the structure's order.", "The formation energy is relative to fcc Ca, fcc Pd (ferromagnetic in r²SCAN, unlike the real metal; the moments lower that metal by about 10 meV per Pd atom) and α-Ga.", "Our list of phases has no other structure of this formula, so none was compared."], "values": {"formation_energy_eV_per_atom": -0.579, "energy_above_hull_meV_per_atom": 76, "cohesive_energy_eV_per_atom": 3.85, "band_gap_eV": 0.0, "states_at_fermi_level_per_eV_per_atom": 0.36, "unenhanced_sommerfeld_coefficient_mJ_per_K2_per_mol_of_atoms": 0.86, "density_g_per_cm3": 8.24, "volume_Å3_per_atom": 16.44, "magnetic_order": "none", "dimensions_of_bonding": 3, "is_polar": true, "nearest_neighbours_Å": {"Ga–Ga": 2.48, "Pd–Ga": 2.5, "Ca–Ga": 2.96}, "neighbours": {"Ca": "10 Ga at 2.96 to 3.44 Å and 6 Pd (4 at 3.28 and 2 at 3.38 Å)", "Pd1": "6 Ga (4 at 2.58 and 2 at 2.91 Å), 4 Pd at 2.83 Å and 2 Ca at 3.38 Å [distorted icosahedron]", "Pd2": "7 Ga at 2.50 to 2.93 Å, 3 Pd (1 at 2.73, 1 at 2.76 and 1 at 2.83 Å) and 1 Ca at 3.28 Å", "Ga1": "5 Ga (1 at 2.48, 2 at 2.93 and 2 at 2.98 Å), 4 Pd at 2.70 Å and 1 Ca at 3.11 Å", "Ga2": "7 Ga (1 at 2.48, 2 at 3.12 and 4 at 3.30 Å), 6 Pd (2 at 2.91 and 4 at 2.93 Å) and 1 Ca at 2.96 Å", "Ga3": "4 Pd at 2.50 Å, 6 Ga (2 at 2.73, 2 at 2.81 and 2 at 2.93 Å) and 2 Ca at 3.44 Å [distorted icosahedron]", "Ga4": "5 Pd (2 at 2.57, 1 at 2.58 and 2 at 2.62 Å), 5 Ga at 2.81 to 3.12 Å and 2 Ca at 3.27 Å", "Ga5": "5 Pd (1 at 2.58, 2 at 2.63 and 2 at 2.76 Å), 8 Ga at 2.73 to 3.35 Å and 1 Ca at 3.15 Å"}, "lowest_mixture_of_other_formulas": [{"formula": "PdGa", "space_group": "P2_13", "share_of_atoms": 0.615, "formation_energy_eV_per_atom": -0.656, "structure_is_from": "the Materials Project"}, {"formula": "CaPdGa3", "space_group": "Cmcm", "share_of_atoms": 0.385, "formation_energy_eV_per_atom": -0.653, "structure_is_by_analogy": true}], "energy_above_that_mixture_meV_per_atom": 76}, "structure": {"cell": {"a": 5.488, "b": 9.121, "c": 8.54}, "sites": [["Ca", "2a", 0, 0, 0], ["Pd", "2b", 0, 0.5, 0.269], ["Pd", "8e", 0.2484, 0.2699, 0.7474], ["Ga", "2a", 0, 0, 0.364], ["Ga", "2a", 0, 0, 0.6539], ["Ga", "2b", 0, 0.5, 0.743], ["Ga", "4d", 0, 0.3052, 0.4879], ["Ga", "4d", 0, 0.3451, 0.016]], "relaxed_in": "r²SCAN", "before_relaxation": {"source": "a calculated one from the Alexandria database", "space_group": "Imm2", "cell": {"a": 5.526, "b": 9.243, "c": 8.638}, "sites": [["Ca", "2a", 0, 0, 0], ["Pd", "2b", 0, 0.5, 0.268], ["Pd", "8e", 0.2487, 0.2702, 0.7462], ["Ga", "2a", 0, 0, 0.3643], ["Ga", "2a", 0, 0, 0.6551], ["Ga", "2b", 0, 0.5, 0.7409], ["Ga", "4d", 0, 0.3066, 0.4866], ["Ga", "4d", 0, 0.3443, 0.0146]]}}, "notes_on_the_results": {"notes": ["No lower state came from starting with parallel spins."]}, "run_times": {"relaxation_and_ground_state": ["The learned potential PET-MAD, first guess at the structure, which DFT may not use (13 atoms): 12 s on 4 vCPUs (AMD EPYC).", "r²SCAN single point, 4 runs (13 atoms): from 24 s (160 k-points, light settings) to 56 s (160 k-points, spin-polarised, light settings) on 4 vCPUs (Intel Xeon), summing to 2.6 min.", "r²SCAN single point (13 atoms, 500 k-points): 23 s on 16 vCPUs (Intel Xeon).", "r²SCAN relaxation, 2 runs (13 atoms): 25 s (180 k-points, 6 steps) and 26 s (500 k-points, 4 steps) on 16 vCPUs (Intel Xeon).", "r²SCAN single point with band energies (13 atoms, 256 k-points, bands at 195 k-points): 38 s on 16 vCPUs (Intel Xeon).", "Together these used 41 vCPU-minutes."]}}